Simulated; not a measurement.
{"formula": "AgCu2PS4", "space_group": "I-42m", "property": "self-trapping of a carrier as a small polaron", "of": {"carrier": "electron"}, "method": {"name": "r²SCAN supercell at one k-point, searched from several distortions in PBEsol, with the carrier's self-interaction avoided by taking its energy from an orbital of the distorted, neutral cell and its forces from a run with a twentieth of it, and corrected for the cell's size", "program": "VASP 6.6.1, with our DFT code for the permittivities, and pydefect 0.10.1 for the correction", "known_error": "In 34 cases in oxides and halides, of which only three were free holes, it agreed with measurement on whether a carrier traps itself."}, "notes": ["A starting distortion around a single atom was calculated for P and Cu, and for no other element.", "The remaining notes are on the crystal's structure and ground state.", "r²SCAN puts Cu's and Ag's filled d levels too high, so such a compound's gap is typically 0.6 to 1.1 eV too narrow, and can close."], "caution": "Some of these results are doubtful; see the notes after them.", "structure": {"cell": {"a": 5.503, "c": 9.73}, "sites": [["Ag", "2a", 0, 0, 0], ["Cu", "4d", 0, 0.5, 0.25], ["P", "2b", 0, 0, 0.5], ["S", "8i", 0.2139, 0.2139, 0.3722]], "relaxed_in": "r²SCAN", "starting_structure": "a calculated one from the Alexandria database"}, "values": {"trapping_energy_eV": 0.0}, "ground_state": {"method": "r²SCAN", "program": "our DFT code", "energy_above_hull_meV_per_atom": 0, "magnetic_order": "none"}, "notes_on_the_results": {"notes": ["The supercell has 48 atoms, and its images lie 10.0 Å apart. In that cell, at one mean-value k-point, away from Γ, VASP relaxed two starting distortions with PBEsol, and then with r²SCAN the lowest that stayed localised and the likeliest that didn't. In r²SCAN, at that k-point, the undistorted cell's lowest empty orbital is 54% on S, 27% on P, 11% on Cu and 8% on Ag, counting only what lies within spheres about the atoms, which would miss much of it if it is s-like.", "No self-trapped electron was found. Held on and around one P (one with 4 S neighbours), it costs 0.10 eV more than a free electron at the conduction-band bottom, and is on the verge of spreading out. So the trapping energy is given as 0. A large polaron, wider than the cell, isn't ruled out.", "Another form of this crystal is 2 meV per atom lower, so this one may be unstable to a distortion that this supercell can't hold."]}, "run_times": {"this_property": ["Our DFT code, r²SCAN single point (8 atoms, 75 k-points): 4 s on 4 vCPUs (AMD EPYC).", "Our DFT code, r²SCAN DFPT Γ-point phonons, permittivity and Born charges with their ground state (8 atoms, 5×5×5 k-mesh, further k-points of its own for the field's response): 34 s on 16 vCPUs (AMD EPYC).", "pydefect, finite-size charge corrections, 2 runs: 2 to 3 s each on 4 vCPUs (AMD EPYC)."]}}